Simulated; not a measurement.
{"material": "amorphous SiO₂/largely crystalline HfO₂ with an oxide layer of 75% Ta and 25% Pr", "family": "dipole layers between amorphous silica and largely crystalline hafnia", "design": {"dopant": "Pr", "codopant": "Ta", "share": 75}, "added_cations_1e14_per_cm2": {"Pr": 1.81, "Ta": 5.44}, "method": "Learned potentials made this structure. NEP89 quenched the two films, and PET-MAD relaxed them, and then, with every mass set to 25 u, melted the middle of the stack at 5000 K, held it at 3200 K for 4.5 ps, cooled it to 1400 K in 9 ps and then to 100 K, and relaxed it. r²SCAN in our DFT code at 500 eV (PAW, Γ point, dipole correction) then relaxed it for up to 12 steps, towards 0.12 eV/Å. Atoms tagged 0 stayed where the potentials put them, and those tagged 2 moved as one body. The undoped stacks' and crystalline oxides' values were calculated beforehand in our DFT code, with the same PAW files. A threshold shift is the vacuum step of a blank, which is the same stack with a layer of HfO₂, less this stack's. The learned potential is poor for open 4f shells, so it melted La in place of Pr, and only the DFT relaxation tells the two apart. There Pr is trivalent, with its 4f electrons held in the core, so their levels are left out of the gap.", "check_against_measurements": "This method missed its check: for six elements, differences between mean shifts were 0.32 V off, where 0.25 was allowed and predicting no change gives 0.44. That supports a large change's direction, and not its size. The other quantities are unchecked. No measured shift was compared for Pr.", "limits": "There is no silicon channel, gate metal or fixed charge, and the layer was put at the interface by hand. The potentials have no explicit long-range electrostatics. PET-MAD's energies favour large dipoles more than r²SCAN's do, so it probably exaggerates differences between layers. The slab's free faces can set its gap. The melt's height is fixed by an assumed volume for each oxide, which the added thickness mostly repeats.", "note": "This is one small glass. Its step scatters from glass to glass by 0.6 to 1.2 V, depending on the layer, so only the mean of many is a prediction. A state's shares are as our DFT code divides it among the atoms, and another division would give other shares.", "caution": "Some of these results are doubtful; see the notes after them.", "zero_of_the_shifts": "The blank only adds HfO₂ to HfO₂, which should shift nothing, yet its vacuum step lies 0.26 ± 0.05 V from that of the stack with no layer, for an unknown cause. So the zero of these shifts is unsure by about that much, and those from the blank were mostly more negative than the measured ones. This layer's mean shift is negative from the blank and positive from the stack with no layer, so the calculation doesn't show which way it moves a threshold.", "threshold_shift_of_all_cells_V": {"mean": -0.26, "standard_error": 0.074, "cells": 127, "mean_from_the_stack_with_no_layer": 0.009}, "r2SCAN": {"vacuum_step_hafnia_less_silica_eV": -2.903, "slab_gap_eV": 3.197, "highest_filled_state_shares": {"Si": 0.03, "O": 0.95, "Hf": 0.0, "Ta": 0.0, "Pr": 0.01}, "lowest_empty_state_shares": {"Si": 0.01, "O": 0.36, "Hf": 0.06, "Ta": 0.56, "Pr": 0.0}, "threshold_shift_V": 1.209, "largest_force_left_eV_per_angstrom": 0.074, "dopants": {"Pr": {"effective_coordination_number": 5.67, "oxygen_bond_angstrom": 2.39, "share_of_its_oxygens_on_Si": 0.42, "share_of_its_oxygens_on_Hf": 0.33}, "Ta": {"effective_coordination_number": 4.81, "oxygen_bond_angstrom": 1.916, "share_of_its_oxygens_on_Si": 0.4, "share_of_its_oxygens_on_Hf": 0.32}}, "Si_O_Si_bridges": 40, "oxygens_on_one_Si": 16, "O_O_bonds": 0}, "structure_from_the_learned_potentials": {"cell_angstrom": [10.5, 10.5, 30.0], "elements": "Si O O O O O Si O O O O O Si Si O Si O O O Si O O O Si O Si Si Si O O Si Si O Si Si Si O O O Si Si O Si O O Si O O O O O Si O Si O O O O Si O Si O Si O O O O O O O O O O O O O O O Hf Hf O O O O O Hf Hf Hf Hf O O O O O O O Hf O Hf Hf O Hf O Hf Hf O O O O O Hf O O O O O O Hf O O O Hf O O Hf Hf O Hf O O Hf O Hf Hf O Hf O O O O O O Hf Hf O O O Ta O O O O O O Pr O O O O Ta Ta Ta O O Ta Ta O Pr O O", "tags": "11011111001111111000010010000111011000100000100000101010101000101110011111122212122121211121221121222221222111211212211212111112221221221112221111111111111111111111111111", "positions_angstrom": [[10.175, 2.51, 11.861], [7.741, 7.682, 14.016], [5.498, 1.942, 7.953], [7.877, 0.371, 12.87], [8.6, 2.826, 12.104], [3.617, 7.757, 10.216], [2.494, 6.77, 9.608], [0.022, 7.54, 15.004], [8.62, 5.064, 6.853], [3.021, 6.167, 8.159], [0.803, 2.846, 15.542], [1.891, 0.598, 14.743], [5.006, 8.381, 10.778], [7.38, 1.847, 12.629], [1.35, 5.948, 13.234], [5.028, 10.053, 17.231], [7.542, 5.706, 11.942], [2.45, 4.68, 5.95], [6.457, 4.384, 8.182], [3.416, 8.642, 6.414], [3.221, 0.674, 7.593], [8.277, 5.882, 9.369], [1.993, 8.897, 7.21], [6.089, 3.212, 7.13], [1.191, 3.634, 18.747], [8.752, 9.887, 7.475], [2.376, 6.126, 6.644], [6.188, 8.374, 7.965], [5.011, 3.895, 6.127], [3.923, 1.6, 10.066], [0.942, 5.338, 11.784], [4.777, 1.027, 11.322], [9.232, 0.253, 6.176], [8.581, 6.433, 10.861], [4.026, 8.28, 14.927], [0.744, 7.982, 7.736], [3.233, 3.182, 7.946], [9.786, 8.64, 7.648], [1.118, 7.59, 9.268], [7.53, 5.58, 7.969], [8.826, 3.444, 6.754], [0.48, 1.343, 7.793], [0.002, 1.269, 6.233], [3.533, 9.895, 5.384], [2.126, 5.624, 10.695], [3.462, 3.5, 6.346], [7.404, 2.807, 6.283], [4.726, 8.61, 7.347], [8.807, 0.345, 8.794], [3.287, 2.171, 5.439], [3.89, 1.352, 12.647], [3.953, 1.818, 8.494], [0.151, 1.546, 13.111], [2.821, 0.724, 5.986], [10.06, 5.927, 11.267], [9.991, 2.781, 5.826], [6.162, 1.832, 11.522], [9.069, 2.975, 8.296], [1.261, 7.437, 13.927], [6.768, 6.92, 7.547], [9.789, 1.638, 8.853], [0.836, 6.633, 6.806], [0.491, 1.463, 14.708], [7.237, 9.408, 7.301], [4.86, 9.935, 11.195], [10.306, 1.797, 10.39], [0.708, 3.74, 11.928], [3.229, 7.18, 5.733], [1.272, 0.677, 5.472], [8.527, 8.005, 11.091], [6.823, 2.502, 14.05], [6.079, 8.408, 9.564], [0.921, 1.99, 20.772], [8.892, 5.352, 20.937], [8.992, 1.889, 21.021], [10.037, 5.331, 24.567], [1.98, 5.337, 24.606], [7.548, 3.589, 22.798], [2.312, 1.92, 19.327], [0.832, 0.082, 24.187], [9.148, 3.946, 18.707], [10.075, 3.581, 22.61], [1.982, 8.83, 24.606], [3.794, 7.025, 18.887], [4.782, 5.343, 24.548], [10.259, 0.202, 20.526], [3.413, 8.836, 23.072], [10.16, 3.561, 20.495], [2.449, 5.329, 19.261], [3.72, 8.805, 20.876], [4.784, 1.842, 24.55], [8.905, 8.762, 20.897], [10.074, 7.083, 22.61], [4.823, 7.088, 22.59], [3.023, 5.043, 17.07], [6.103, 1.772, 20.202], [8.665, 5.339, 23.094], [1.233, 6.967, 18.923], [8.665, 1.839, 23.094], [0.833, 7.084, 24.189], [7.55, 7.091, 22.799], [6.073, 0.091, 24.182], [4.782, 8.84, 24.546], [2.305, 8.792, 19.113], [0.834, 3.582, 24.189], [2.294, 0.083, 22.788], [4.822, 3.586, 22.594], [0.966, 5.249, 20.716], [2.679, 1.82, 17.346], [1.507, 8.824, 17.286], [6.075, 3.59, 24.181], [3.559, 2.842, 14.828], [6.189, 5.088, 20.243], [7.222, 5.341, 24.611], [4.125, 10.238, 18.636], [2.297, 3.586, 22.792], [10.038, 8.839, 24.566], [0.022, 7.628, 16.979], [7.184, 5.005, 17.258], [1.984, 1.832, 24.606], [4.172, 9.595, 14.046], [6.075, 7.09, 24.179], [9.123, 7.079, 18.852], [1.034, 8.569, 12.844], [5.075, 7.132, 20.43], [7.813, 5.451, 19.069], [8.835, 0.084, 19.055], [3.414, 1.835, 23.074], [7.225, 1.842, 24.616], [7.547, 0.092, 22.8], [5.102, 3.427, 20.541], [7.222, 8.842, 24.612], [3.413, 5.338, 23.074], [5.101, 0.08, 20.505], [2.294, 7.086, 22.787], [8.665, 8.841, 23.093], [6.265, 8.961, 20.473], [0.91, 8.78, 20.647], [3.702, 5.41, 20.922], [4.821, 0.089, 22.593], [10.042, 1.833, 24.563], [10.073, 0.079, 22.607], [10.376, 7.039, 20.548], [7.835, 8.78, 19.067], [5.376, 3.479, 16.724], [2.585, 7.605, 14.882], [3.638, 1.706, 20.908], [6.57, 6.545, 13.335], [4.472, 8.655, 16.508], [9.822, 0.534, 15.363], [5.483, 7.51, 12.049], [7.492, 1.714, 16.622], [1.431, 0.143, 19.23], [5.058, 7.08, 14.658], [9.297, 9.14, 12.883], [3.78, 3.555, 19.04], [4.756, 0.682, 16.089], [6.538, 5.069, 14.665], [10.104, 1.771, 17.657], [7.06, 3.478, 15.666], [8.858, 0.548, 17.075], [3.532, 3.28, 16.636], [8.98, 8.997, 17.125], [6.503, 7.13, 18.804], [10.341, 3.729, 17.037], [3.676, 0.918, 14.441], [0.19, 5.526, 16.932], [5.262, 6.194, 16.866], [8.905, 3.753, 15.797], [6.544, 9.878, 17.759]]}, "structure_after_r2SCAN": {"cell_angstrom": [10.5, 10.5, 30.0], "elements": "Si O O O O O Si O O O O O Si Si O Si O O O Si O O O Si O Si Si Si O O Si Si O Si Si Si O O O Si Si O Si O O Si O O O O O Si O Si O O O O Si O Si O Si O O O O O O O O O O O O O O O Hf Hf O O O O O Hf Hf Hf Hf O O O O O O O Hf O Hf Hf O Hf O Hf Hf O O O O O Hf O O O O O O Hf O O O Hf O O Hf Hf O Hf O O Hf O Hf Hf O Hf O O O O O O Hf Hf O O O Ta O O O O O O Pr O O O O Ta Ta Ta O O Ta Ta O Pr O O", "tags": "11011111001111111000010010000111011000100000100000101010101000101110011111122212122121211121221121222221222111211212211212111112221221221112221111111111111111111111111111", "positions_angstrom": [[10.172, 2.493, 11.825], [7.652, 7.653, 13.987], [5.498, 1.942, 7.953], [7.858, 0.369, 12.832], [8.598, 2.822, 12.061], [3.585, 7.763, 10.198], [2.476, 6.76, 9.594], [-0.083, 7.516, 14.827], [8.62, 5.064, 6.853], [3.021, 6.167, 8.159], [0.711, 2.754, 15.422], [1.857, 0.506, 14.638], [4.975, 8.382, 10.736], [7.372, 1.829, 12.52], [1.365, 5.933, 13.183], [4.908, 10.012, 17.12], [7.512, 5.662, 11.902], [2.45, 4.68, 5.95], [6.457, 4.384, 8.182], [3.416, 8.642, 6.414], [3.221, 0.674, 7.593], [8.289, 5.868, 9.359], [1.993, 8.897, 7.21], [6.089, 3.212, 7.13], [1.067, 3.539, 18.563], [8.752, 9.887, 7.475], [2.376, 6.126, 6.644], [6.188, 8.374, 7.965], [5.011, 3.895, 6.127], [3.89, 1.601, 10.058], [0.944, 5.298, 11.748], [4.796, 1.02, 11.254], [9.232, 0.253, 6.176], [8.579, 6.394, 10.851], [3.956, 8.258, 14.817], [0.744, 7.982, 7.736], [3.233, 3.182, 7.946], [9.786, 8.64, 7.648], [1.103, 7.578, 9.267], [7.53, 5.58, 7.969], [8.826, 3.444, 6.754], [0.48, 1.343, 7.793], [0.002, 1.269, 6.233], [3.533, 9.895, 5.384], [2.118, 5.591, 10.66], [3.462, 3.5, 6.346], [7.404, 2.807, 6.283], [4.726, 8.61, 7.347], [8.807, 0.345, 8.794], [3.287, 2.171, 5.439], [3.946, 1.38, 12.59], [3.953, 1.818, 8.494], [0.116, 1.47, 13.028], [2.821, 0.724, 5.986], [10.046, 5.865, 11.258], [9.991, 2.781, 5.826], [6.202, 1.801, 11.373], [9.069, 2.975, 8.296], [1.209, 7.44, 13.795], [6.768, 6.92, 7.547], [9.789, 1.638, 8.853], [0.836, 6.633, 6.806], [0.458, 1.352, 14.604], [7.237, 9.408, 7.301], [4.841, 9.93, 11.166], [10.327, 1.798, 10.369], [0.72, 3.705, 11.944], [3.229, 7.18, 5.733], [1.272, 0.677, 5.472], [8.512, 7.96, 11.094], [6.714, 2.478, 13.902], [6.08, 8.405, 9.562], [0.778, 1.892, 20.578], [8.733, 5.243, 20.752], [8.844, 1.778, 20.826], [9.886, 5.206, 24.371], [1.829, 5.212, 24.41], [7.397, 3.464, 22.602], [2.172, 1.804, 19.134], [0.681, -0.044, 23.991], [9.019, 3.884, 18.517], [9.923, 3.456, 22.414], [1.83, 8.705, 24.411], [3.666, 6.916, 18.697], [4.63, 5.218, 24.352], [10.148, 0.1, 20.344], [3.261, 8.71, 22.876], [10.007, 3.448, 20.292], [2.293, 5.226, 19.076], [3.571, 8.686, 20.694], [4.632, 1.717, 24.354], [8.746, 8.621, 20.722], [9.923, 6.958, 22.414], [4.672, 6.962, 22.394], [2.917, 4.976, 16.912], [5.966, 1.669, 20.031], [8.514, 5.214, 22.898], [1.103, 6.864, 18.772], [8.513, 1.714, 22.898], [0.681, 6.958, 23.993], [7.399, 6.966, 22.603], [5.922, -0.034, 23.986], [4.631, 8.715, 24.35], [2.158, 8.683, 18.937], [0.682, 3.457, 23.993], [2.143, -0.042, 22.593], [4.671, 3.461, 22.398], [0.809, 5.13, 20.538], [2.541, 1.708, 17.173], [1.315, 8.739, 17.137], [5.923, 3.465, 23.986], [3.466, 2.801, 14.729], [6.027, 4.978, 20.029], [7.071, 5.215, 24.415], [3.958, 10.169, 18.49], [2.145, 3.461, 22.596], [9.886, 8.714, 24.37], [-0.147, 7.535, 16.792], [7.088, 4.958, 17.071], [1.833, 1.707, 24.41], [4.166, 9.568, 13.945], [5.923, 6.965, 23.983], [8.988, 6.984, 18.656], [0.976, 8.566, 12.717], [4.931, 7.028, 20.235], [7.67, 5.37, 18.88], [8.764, -0.052, 18.88], [3.262, 1.71, 22.879], [7.074, 1.717, 24.42], [7.395, -0.033, 22.604], [4.954, 3.312, 20.347], [7.071, 8.717, 24.416], [3.261, 5.213, 22.878], [4.976, -0.026, 20.318], [2.142, 6.961, 22.591], [8.513, 8.716, 22.897], [6.116, 8.844, 20.32], [0.76, 8.669, 20.474], [3.546, 5.286, 20.731], [4.67, -0.036, 22.397], [9.891, 1.707, 24.367], [9.921, -0.046, 22.411], [10.227, 6.925, 20.358], [7.696, 8.687, 18.898], [5.274, 3.437, 16.614], [2.489, 7.654, 14.794], [3.5, 1.598, 20.727], [6.51, 6.513, 13.252], [4.388, 8.609, 16.406], [9.788, 0.415, 15.252], [5.436, 7.496, 12.001], [7.409, 1.642, 16.449], [1.304, 0.03, 19.072], [4.951, 7.027, 14.563], [9.215, 9.084, 12.887], [3.647, 3.429, 18.841], [4.686, 0.671, 16.01], [6.403, 5.013, 14.547], [9.978, 1.709, 17.533], [6.94, 3.427, 15.521], [8.758, 0.471, 16.916], [3.424, 3.196, 16.535], [8.798, 8.906, 16.939], [6.363, 7.047, 18.623], [10.212, 3.656, 16.853], [3.638, 0.878, 14.334], [0.092, 5.45, 16.76], [5.109, 6.108, 16.704], [8.795, 3.711, 15.606], [6.399, 9.87, 17.712]]}, "notes_on_the_results": {"known_limit": "Where our DFT code holds a lanthanide's 4f shell in the core, it uses pslibrary's PAW files with an added f projector. That projector was set by agreement with VASP, so a repeat in VASP isn't wholly independent. "}, "run_times": ["melt and quench of 2 cells with the learned potential PET-MAD, 64 runs (170 atoms): 3,091 to 5,997 s each on 4 vCPUs (AMD EPYC, Intel Xeon).", "r²SCAN relaxation in our DFT code, 128 runs (170 atoms): 136 to 836 s each on 16 vCPUs (AMD EPYC, Intel Xeon).", "HSE06 single point in our DFT code, 4 runs (170 atoms): 491 to 578 s each on 16 vCPUs (AMD EPYC)."]}